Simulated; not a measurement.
{"series": "B in place of the Si on the dangling bonds in a stack of nitrided SiO₂ on 4H-SiC(11-20)", "what_changes": "the site", "about": "These values are gathered from the members' own records, and the series may have further members that aren't given here. A pair of members is compared in the methods that have both. The methods disagree on it if two put it in opposite orders, each by more than any stated margin, and it's otherwise too close to tell if one is within that margin. Signs are counted likewise. A percentage is null where the mean size is within the margin. Agreement between methods doesn't show that they're right.", "quantities": [{"quantity": "the energy that passivation takes up, in eV, with atoms exchanged with their elements and the Fermi level at mid-gap in 4H-SiC", "methods_and_checks": ["Plane-wave PAW DFT, with waves that fade out about a cutoff of 510 eV and end at 561, the one k-point (¼, ¼, ¼) and 0.01 eV of Gaussian smearing. The meta-GGA r²SCAN and the screened hybrid HSE06 each relaxed all the atoms, at a fixed lattice. The learned potential PET-MAD proposed the forms. Each defect is in its lowest held charge, and a group such as OH is whole unless a note says otherwise. A layer's band edges are calculated apart, in the same functional on a k-mesh, and lined up by the potential at its inner atoms. They are the bulk material's, and lack a thin layer's confinement, though a monolayer's are those of the lone sheet. A crystal's have r²SCAN's shift from spin–orbit coupling, which nothing else has, and a glass's lie in the tails of its bands. Against 10 measured activation energies of H₂'s reaction with dangling bonds and of the H's loss, with zero-point terms, HSE06 was 0.35 eV off on average (16% of their size). That missed our marks, but beat predicting no change between like cases. The others' mean misses were: HISS 0.36 eV (17%), r²SCAN 0.39 eV (18%). At the Si and Ge of a channel, its barriers counted from H₂ in the gas were on average 0.33 eV too low (21%), and its energies to free an H atom 0.48 eV too high (18%). Some of the measured barriers count from H₂ dissolved in the oxide, which could move that first error by 0.1 eV (6%) either way. Those are all in Si, SiGe, SiC or SiO₂, and no other material's, passivant's or step's energy was checked. r²SCAN's anharmonic X–H stretches were on average 2.6% from 12 measured ones, some of them on free surfaces. That failed our check, as it did no better between like cases than predicting no change. Against 10 measured levels of dangling bonds at Si and SiC under SiO₂, HSE06 was 0.58 eV off on average (28% of the gap). That failed our check, as it did no better between like cases than predicting no change. On Si its +1/0 levels were on average 0.31 eV too low (28%), and its 0/−1 levels 0.13 eV too high (12%). On SiC those of a C adatom over a second-layer C, which may not be the measured centre, were 2.01 eV too high (62%). On the hollow site, which was tried afterwards, its +1/0 level was 0.43 eV too low (13%), and its 0/−1 level 0.92 eV too high (28%). Against 46 measured levels of main-group defects in bulk crystals, placed in the middle of such stacks' channels, HSE06 gave a value for 43, and was 0.13 eV off on average (7% of the gap). That missed our marks, but beat predicting no change between like cases. Against 24 measured levels of transition metals placed likewise, HSE06 was 0.18 eV off on average (13% of the gap). That passed our check. Against 9 measured levels in insulators, which are less surely assigned, HSE06 gave a value for 7, and was 0.54 eV off on average (8% of the insulator's calculated gap), mostly too low. That missed our marks, but beat predicting no change between like cases. Against 36 measured valence offsets at insulators, HSE06 was 0.73 eV off on average (36% of their size), mostly too low. That missed our marks, but beat predicting no change between like cases. HSE06's isotropic hyperfine couplings were a median of 22% from 9 measured ones. That missed our marks, but beat predicting no change between like cases."], "members": [{"member": "a dangling bond on Si, backed by two C and one N, at H162, 0.7 Å into the 4H-SiC from interface 1, 4H-SiC(11-20) under nitrided SiO₂", "HSE06": -0.44, "HISS": -0.31, "r²SCAN": -0.33}, {"member": "a dangling bond on Si, backed by two C and one N, at H164, 0.7 Å into the 4H-SiC from interface 2, 4H-SiC(11-20) under nitrided SiO₂", "HSE06": -0.24, "HISS": -0.12, "r²SCAN": -0.13}], "agreement": {"margin": 0.05, "all methods": {"on_each_member's_sign": {"agree": 2, "disagree": 0}, "on_each_pair's_order": {"agree": 1, "disagree": 0}}, "HISS against HSE06": {"on_each_member's_sign": {"agree": 2, "disagree": 0}, "on_each_pair's_order": {"agree": 1, "disagree": 0}, "mean_difference": 0.125, "mean_absolute_difference_as_percent_of_the_mean_size": 36.8, "mean_absolute_difference_in_changes_between_members_as_percent_of_their_mean_size": 5.0}, "r²SCAN against HSE06": {"on_each_member's_sign": {"agree": 2, "disagree": 0}, "on_each_pair's_order": {"agree": 1, "disagree": 0}, "mean_difference": 0.11, "mean_absolute_difference_as_percent_of_the_mean_size": 32.4, "mean_absolute_difference_in_changes_between_members_as_percent_of_their_mean_size": 0.0}}}, {"quantity": "the level 0/−1 with the passivant, in eV over the valence edge of 4H-SiC", "methods_and_checks": ["Plane-wave PAW DFT, with waves that fade out about a cutoff of 510 eV and end at 561, the one k-point (¼, ¼, ¼) and 0.01 eV of Gaussian smearing. The meta-GGA r²SCAN and the screened hybrid HSE06 each relaxed all the atoms, at a fixed lattice. The learned potential PET-MAD proposed the forms. Each defect is in its lowest held charge, and a group such as OH is whole unless a note says otherwise. A layer's band edges are calculated apart, in the same functional on a k-mesh, and lined up by the potential at its inner atoms. They are the bulk material's, and lack a thin layer's confinement, though a monolayer's are those of the lone sheet. A crystal's have r²SCAN's shift from spin–orbit coupling, which nothing else has, and a glass's lie in the tails of its bands. Against 10 measured activation energies of H₂'s reaction with dangling bonds and of the H's loss, with zero-point terms, HSE06 was 0.35 eV off on average (16% of their size). That missed our marks, but beat predicting no change between like cases. The others' mean misses were: HISS 0.36 eV (17%), r²SCAN 0.39 eV (18%). At the Si and Ge of a channel, its barriers counted from H₂ in the gas were on average 0.33 eV too low (21%), and its energies to free an H atom 0.48 eV too high (18%). Some of the measured barriers count from H₂ dissolved in the oxide, which could move that first error by 0.1 eV (6%) either way. Those are all in Si, SiGe, SiC or SiO₂, and no other material's, passivant's or step's energy was checked. r²SCAN's anharmonic X–H stretches were on average 2.6% from 12 measured ones, some of them on free surfaces. That failed our check, as it did no better between like cases than predicting no change. Against 10 measured levels of dangling bonds at Si and SiC under SiO₂, HSE06 was 0.58 eV off on average (28% of the gap). That failed our check, as it did no better between like cases than predicting no change. On Si its +1/0 levels were on average 0.31 eV too low (28%), and its 0/−1 levels 0.13 eV too high (12%). On SiC those of a C adatom over a second-layer C, which may not be the measured centre, were 2.01 eV too high (62%). On the hollow site, which was tried afterwards, its +1/0 level was 0.43 eV too low (13%), and its 0/−1 level 0.92 eV too high (28%). Against 46 measured levels of main-group defects in bulk crystals, placed in the middle of such stacks' channels, HSE06 gave a value for 43, and was 0.13 eV off on average (7% of the gap). That missed our marks, but beat predicting no change between like cases. Against 24 measured levels of transition metals placed likewise, HSE06 was 0.18 eV off on average (13% of the gap). That passed our check. Against 9 measured levels in insulators, which are less surely assigned, HSE06 gave a value for 7, and was 0.54 eV off on average (8% of the insulator's calculated gap), mostly too low. That missed our marks, but beat predicting no change between like cases. Against 36 measured valence offsets at insulators, HSE06 was 0.73 eV off on average (36% of their size), mostly too low. That missed our marks, but beat predicting no change between like cases. HSE06's isotropic hyperfine couplings were a median of 22% from 9 measured ones. That missed our marks, but beat predicting no change between like cases."], "members": [{"member": "a dangling bond on Si, backed by two C and one N, at H162, 0.7 Å into the 4H-SiC from interface 1, 4H-SiC(11-20) under nitrided SiO₂", "HSE06": 3.44, "HISS": 3.89, "TASK": 3.28, "r²SCAN": 2.96}, {"member": "a dangling bond on Si, backed by two C and one N, at H164, 0.7 Å into the 4H-SiC from interface 2, 4H-SiC(11-20) under nitrided SiO₂", "HSE06": 3.38, "HISS": 3.83, "TASK": 3.2, "r²SCAN": 2.91}], "agreement": {"margin": 0.05, "HISS against HSE06": {"on_each_member's_sign": {"agree": 2, "disagree": 0}, "on_each_pair's_order": {"agree": 1, "disagree": 0}, "mean_difference": 0.45, "mean_absolute_difference_as_percent_of_the_mean_size": 13.2, "mean_absolute_difference_in_changes_between_members_as_percent_of_their_mean_size": 0.0}, "TASK against HSE06": {"on_each_member's_sign": {"agree": 2, "disagree": 0}, "on_each_pair's_order": {"agree": 1, "disagree": 0}, "mean_difference": -0.17, "mean_absolute_difference_as_percent_of_the_mean_size": 5.0, "mean_absolute_difference_in_changes_between_members_as_percent_of_their_mean_size": 33.3}, "r²SCAN against HSE06": {"on_each_member's_sign": {"agree": 2, "disagree": 0}, "on_each_pair's_order": {"agree": 0, "disagree": 0, "too_close_to_tell": 1}, "mean_difference": -0.475, "mean_absolute_difference_as_percent_of_the_mean_size": 13.9, "mean_absolute_difference_in_changes_between_members_as_percent_of_their_mean_size": 16.7}}}, {"quantity": "the level −1/−2 with the passivant, in eV over the valence edge of 4H-SiC", "methods_and_checks": ["Plane-wave PAW DFT, with waves that fade out about a cutoff of 510 eV and end at 561, the one k-point (¼, ¼, ¼) and 0.01 eV of Gaussian smearing. The meta-GGA r²SCAN and the screened hybrid HSE06 each relaxed all the atoms, at a fixed lattice. The learned potential PET-MAD proposed the forms. Each defect is in its lowest held charge, and a group such as OH is whole unless a note says otherwise. A layer's band edges are calculated apart, in the same functional on a k-mesh, and lined up by the potential at its inner atoms. They are the bulk material's, and lack a thin layer's confinement, though a monolayer's are those of the lone sheet. A crystal's have r²SCAN's shift from spin–orbit coupling, which nothing else has, and a glass's lie in the tails of its bands. Against 10 measured activation energies of H₂'s reaction with dangling bonds and of the H's loss, with zero-point terms, HSE06 was 0.35 eV off on average (16% of their size). That missed our marks, but beat predicting no change between like cases. The others' mean misses were: HISS 0.36 eV (17%), r²SCAN 0.39 eV (18%). At the Si and Ge of a channel, its barriers counted from H₂ in the gas were on average 0.33 eV too low (21%), and its energies to free an H atom 0.48 eV too high (18%). Some of the measured barriers count from H₂ dissolved in the oxide, which could move that first error by 0.1 eV (6%) either way. Those are all in Si, SiGe, SiC or SiO₂, and no other material's, passivant's or step's energy was checked. r²SCAN's anharmonic X–H stretches were on average 2.6% from 12 measured ones, some of them on free surfaces. That failed our check, as it did no better between like cases than predicting no change. Against 10 measured levels of dangling bonds at Si and SiC under SiO₂, HSE06 was 0.58 eV off on average (28% of the gap). That failed our check, as it did no better between like cases than predicting no change. On Si its +1/0 levels were on average 0.31 eV too low (28%), and its 0/−1 levels 0.13 eV too high (12%). On SiC those of a C adatom over a second-layer C, which may not be the measured centre, were 2.01 eV too high (62%). On the hollow site, which was tried afterwards, its +1/0 level was 0.43 eV too low (13%), and its 0/−1 level 0.92 eV too high (28%). Against 46 measured levels of main-group defects in bulk crystals, placed in the middle of such stacks' channels, HSE06 gave a value for 43, and was 0.13 eV off on average (7% of the gap). That missed our marks, but beat predicting no change between like cases. Against 24 measured levels of transition metals placed likewise, HSE06 was 0.18 eV off on average (13% of the gap). That passed our check. Against 9 measured levels in insulators, which are less surely assigned, HSE06 gave a value for 7, and was 0.54 eV off on average (8% of the insulator's calculated gap), mostly too low. That missed our marks, but beat predicting no change between like cases. Against 36 measured valence offsets at insulators, HSE06 was 0.73 eV off on average (36% of their size), mostly too low. That missed our marks, but beat predicting no change between like cases. HSE06's isotropic hyperfine couplings were a median of 22% from 9 measured ones. That missed our marks, but beat predicting no change between like cases."], "members": [{"member": "a dangling bond on Si, backed by two C and one N, at H162, 0.7 Å into the 4H-SiC from interface 1, 4H-SiC(11-20) under nitrided SiO₂", "HSE06": 3.87, "HISS": 4.37, "TASK": 3.55, "r²SCAN": 3.44}, {"member": "a dangling bond on Si, backed by two C and one N, at H164, 0.7 Å into the 4H-SiC from interface 2, 4H-SiC(11-20) under nitrided SiO₂", "HSE06": 3.83, "HISS": 4.33, "TASK": 3.48, "r²SCAN": 3.4}], "agreement": {"margin": 0.05, "HISS against HSE06": {"on_each_member's_sign": {"agree": 2, "disagree": 0}, "on_each_pair's_order": {"agree": 0, "disagree": 0, "too_close_to_tell": 1}, "mean_difference": 0.5, "mean_absolute_difference_as_percent_of_the_mean_size": 13.0, "mean_absolute_difference_in_changes_between_members_as_percent_of_their_mean_size": null}, "TASK against HSE06": {"on_each_member's_sign": {"agree": 2, "disagree": 0}, "on_each_pair's_order": {"agree": 0, "disagree": 0, "too_close_to_tell": 1}, "mean_difference": -0.335, "mean_absolute_difference_as_percent_of_the_mean_size": 8.7, "mean_absolute_difference_in_changes_between_members_as_percent_of_their_mean_size": null}, "r²SCAN against HSE06": {"on_each_member's_sign": {"agree": 2, "disagree": 0}, "on_each_pair's_order": {"agree": 0, "disagree": 0, "too_close_to_tell": 1}, "mean_difference": -0.43, "mean_absolute_difference_as_percent_of_the_mean_size": 11.2, "mean_absolute_difference_in_changes_between_members_as_percent_of_their_mean_size": null}}}]}